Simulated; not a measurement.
{"formula": "Ni2Pd2Zn3", "space_group": "R-3m", "property": "plasma frequency and Fermi velocity", "method": {"name": "r²SCAN", "program": "The DFT code and BoltzTraP2 26.3.1", "known_error": "In our tests on 28 metals, its plasma frequencies missed the measured ones by 13% in the median and were mostly too high, most of all in the magnets Fe and FeSn, at 1.7 and 2.6 times the measured."}, "notes": ["BoltzTraP2 interpolated the bands from 1651 irreducible k-points. The sums over the Fermi surface are at 300 K, without spin–orbit coupling. The plasma frequency is Drude's, unscreened. All electrons are taken to have one mean free path λ, which isn't calculated. Correlations that make electrons heavier are left out."], "values": {"plasma_frequency_eV": 5.16, "rms_fermi_velocity_1e5_m_per_s": 5.17, "resistivity_times_mean_free_path_1e-16_ohm_m2": 10.1, "lowest_plasma_frequency_eV": 4.93, "highest_plasma_frequency_eV": 5.27, "resistivity_times_mean_free_path_along_best_axis_1e-16_ohm_m2": 9.85, "resistivity_times_mean_free_path_along_worst_axis_1e-16_ohm_m2": 10.7}, "structure": {"cell": {"a": 4.141, "c": 18.122}, "sites": [["Ni", "6c", 0, 0, 0.139], ["Pd", "6c", 0, 0, 0.2836], ["Zn", "3a", 0, 0, 0], ["Zn", "6c", 0, 0, 0.433]], "relaxed_in": "r²SCAN", "starting_structure": "a calculated one from the Alexandria database"}, "ground_state": {"method": "r²SCAN", "program": "dft", "energy_above_hull_meV_per_atom": 103, "magnetic_order": "none"}, "notes_on_the_results": {"notes": ["The plasma frequency is 5.27 eV in the ab plane and 4.93 along c, with a root mean square of 5.16. On their own k-mesh, these sums have 0.49 states per eV and atom at the Fermi level.", "The resistivity times λ is 9.85 × 10⁻¹⁶ Ω m² in the ab plane and 10.7 along c, with a harmonic mean of 10.1.", "The remaining notes are on the crystal's structure and ground state.", "The crystal's relaxation began in space group C2/m with 7 atoms in the primitive cell, and ended within 0.03 Å of the higher symmetry of space group R-3m."]}, "run_times": {"this_property": ["r²SCAN single point with band energies, 5 runs (7 atoms, 500 k-points): from 8 s (bands at 213 k-points) to 24 s (bands at 1,651 k-points) on 16 vCPUs, summing to 69 s.", "BoltzTraP2, band interpolation and Boltzmann transport, 3 runs (7 atoms, 5 bands): from 13 s (213 irreducible k-points) to 25 s (1,651 irreducible k-points) on 4 vCPUs (AMD EPYC), summing to 51 s.", "Together these used 22 vCPU-minutes."]}}